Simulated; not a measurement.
{"material": "amorphous SiO₂/largely crystalline HfO₂ with an oxide layer of 50% Ge and 50% Lu", "family": "dipole layers between amorphous silica and largely crystalline hafnia", "design": {"dopant": "Ge", "codopant": "Lu", "share": 50}, "added_cations_1e14_per_cm2": {"Ge": 3.63, "Lu": 3.63}, "method": "Learned potentials made this structure. NEP89 quenched the two films, and PET-MAD relaxed them, and then, with every mass set to 25 u, melted the middle of the stack at 5000 K, held it at 3200 K for 4.5 ps, cooled it to 1400 K in 9 ps and then to 100 K, and relaxed it. r²SCAN at 500 eV (PAW, Γ point, dipole correction) then relaxed it for up to 12 steps, towards 0.12 eV/Å. Atoms tagged 0 stayed where the potentials put them, and those tagged 2 moved as one body. The undoped stacks' and crystalline oxides' values were calculated beforehand in the DFT code, with the same PAW files. A threshold shift is the vacuum step of a blank, which is the same stack with a layer of HfO₂, less this stack's.", "check_against_measurements": "This method missed its check: for six elements, differences between mean shifts were 0.32 V off, where 0.25 was allowed and predicting no change gives 0.44. That supports a large change's direction, and not its size. The other quantities are unchecked. No measured shift was compared for Ge. No measured shift was compared for Lu.", "limits": "There is no silicon channel, gate metal or fixed charge, and the layer was put at the interface by hand. The potentials have no explicit long-range electrostatics. PET-MAD's energies favour large dipoles more than r²SCAN's do, so it probably exaggerates differences between layers. The slab's free faces can set its gap. The melt's height is fixed by an assumed volume for each oxide, which the added thickness mostly repeats.", "note": "This is one small glass. Its step scatters from glass to glass by 0.6 to 1.2 V, depending on the layer, so only the mean of many is a prediction. A state's shares are as the DFT code divides it among the atoms, and another division would give other shares.", "zero_of_the_shifts": "The blank only adds HfO₂ to HfO₂, which should shift nothing, yet its vacuum step lies 0.26 ± 0.05 V from that of the stack with no layer, for an unknown cause. So the zero of these shifts is unsure by about that much, and those from the blank were mostly more negative than the measured ones. This layer's mean shift is negative from the blank and positive from the stack with no layer, so the calculation doesn't show which way it moves a threshold.", "threshold_shift_of_all_cells_V": {"mean": -0.124, "standard_error": 0.075, "cells": 124, "mean_from_the_stack_with_no_layer": 0.142}, "r2SCAN": {"vacuum_step_hafnia_less_silica_eV": -1.707, "slab_gap_eV": 3.323, "highest_filled_state_shares": {"O": 0.91, "Si": 0.01, "Hf": 0.04, "Ge": 0.0, "Lu": 0.05}, "lowest_empty_state_shares": {"O": 0.53, "Si": 0.0, "Hf": 0.05, "Ge": 0.39, "Lu": 0.02}, "threshold_shift_V": 0.285, "largest_force_left_eV_per_angstrom": 0.081, "dopants": {"Ge": {"effective_coordination_number": 3.97, "oxygen_bond_angstrom": 1.765, "share_of_its_oxygens_on_Si": 0.27, "share_of_its_oxygens_on_Hf": 0.67}, "Lu": {"effective_coordination_number": 4.57, "oxygen_bond_angstrom": 2.181, "share_of_its_oxygens_on_Si": 0.37, "share_of_its_oxygens_on_Hf": 0.74}}, "Si_O_Si_bridges": 41, "oxygens_on_one_Si": 14, "O_O_bonds": 0}, "structure_from_the_learned_potentials": {"cell_angstrom": [10.5, 10.5, 29.0], "elements": "O O Si O O O O O O Si Si O Si Si Si O O O Si O O O Si O O O Si Si O O Si O O O Si O Si O O Si O O O O O Si O Si O Si Si O O Si Si Si O O O O O Si O O O O Si Si O O O O Hf Hf O Hf O O Hf O Hf O O Hf Hf O Hf O Hf O O O O O O Hf O O O O O Hf O Hf O O Hf Hf O O Hf O O O O O O O O O Hf O O O O Hf O O Hf Hf Hf O O Hf O Hf Hf O O O O O Hf O O O O O O Ge Ge O O O O O Ge O O Lu Lu Lu Lu O Ge O", "tags": "1000010001111101010001000001111010010001110111011001110010010001001010101112121211112221212222111111221111212121222121221211221211112222222211221111111111111111111111", "positions_angstrom": [[5.189, 4.21, 10.123], [2.27, 1.735, 8.363], [4.449, 5.534, 6.165], [8.019, 7.15, 5.172], [8.524, 3.012, 6.397], [0.75, 4.626, 10.392], [5.318, 6.712, 5.424], [0.569, 9.319, 8.613], [6.514, 10.289, 7.663], [2.936, 0.746, 9.542], [3.709, 7.3, 11.643], [5.832, 8.98, 9.758], [0.29, 0.814, 11.201], [10.001, 7.124, 19.147], [6.81, 8.898, 8.48], [8.023, 2.505, 13.237], [5.598, 1.404, 5.8], [8.333, 8.978, 9.065], [6.651, 0.181, 6.065], [6.735, 7.722, 7.37], [9.37, 0.597, 7.816], [5.051, 9.843, 14.964], [8.494, 4.187, 7.51], [1.124, 5.967, 8.288], [9.398, 8.479, 6.863], [2.342, 7.92, 7.142], [1.857, 1.486, 6.775], [9.948, 3.665, 10.159], [7.034, 1.0, 15.626], [0.07, 7.217, 10.42], [8.076, 4.011, 12.681], [7.057, 4.287, 8.21], [3.976, 4.442, 12.518], [2.818, 5.676, 6.071], [5.484, 4.293, 8.555], [4.371, 0.768, 10.321], [4.62, 2.615, 6.298], [8.17, 0.663, 5.628], [8.886, 5.684, 7.093], [5.153, 9.923, 10.939], [3.426, 6.893, 13.271], [5.088, 6.496, 11.337], [1.88, 10.378, 6.543], [4.0, 8.873, 11.541], [10.176, 2.122, 10.545], [1.175, 6.131, 9.933], [4.791, 5.529, 7.76], [3.333, 5.258, 13.77], [6.175, 10.411, 12.069], [1.972, 9.331, 7.776], [1.638, 6.504, 6.822], [8.84, 4.197, 11.233], [9.853, 9.993, 10.945], [5.238, 4.897, 11.578], [9.27, 1.555, 6.493], [6.573, 7.714, 5.751], [10.24, 7.052, 15.572], [0.367, 1.914, 6.216], [4.869, 4.063, 5.565], [1.197, 8.892, 12.603], [4.868, 2.918, 7.899], [9.285, 6.987, 6.211], [3.149, 9.836, 8.768], [6.574, 4.573, 12.375], [9.59, 3.572, 8.538], [6.321, 9.27, 5.278], [1.187, 10.244, 13.563], [9.541, 9.507, 8.119], [1.808, 0.661, 10.691], [3.066, 2.214, 5.978], [2.565, 6.652, 10.652], [0.346, 6.641, 5.82], [4.85, 9.574, 19.623], [8.376, 9.597, 19.688], [9.98, 0.429, 20.132], [3.084, 0.819, 22.29], [6.643, 0.487, 20.127], [8.334, 9.911, 21.811], [4.84, 4.434, 19.757], [6.583, 7.506, 23.825], [8.576, 7.086, 14.547], [3.056, 0.698, 20.057], [3.032, 8.795, 19.431], [6.673, 9.727, 16.371], [10.084, 6.067, 22.301], [3.08, 4.693, 23.775], [8.337, 3.402, 23.398], [7.88, 10.38, 17.926], [4.835, 8.654, 23.396], [3.228, 5.882, 20.177], [1.335, 7.183, 22.009], [4.832, 1.938, 22.005], [4.834, 7.185, 22.007], [3.082, 9.943, 23.758], [0.69, 6.502, 18.22], [6.744, 6.651, 18.129], [0.428, 9.383, 17.914], [6.411, 8.358, 19.499], [9.925, 5.844, 20.189], [6.262, 3.218, 16.756], [10.082, 7.505, 23.824], [3.084, 6.066, 22.302], [8.59, 2.392, 18.335], [1.275, 9.809, 19.642], [2.375, 4.308, 17.666], [0.424, 9.864, 14.925], [6.583, 6.069, 22.299], [1.035, 8.572, 16.288], [10.088, 2.253, 23.818], [10.478, 3.568, 19.468], [8.334, 8.657, 23.396], [6.543, 3.148, 19.722], [8.339, 4.661, 21.818], [1.338, 1.937, 21.999], [1.329, 9.909, 21.811], [6.596, 5.681, 20.113], [6.586, 9.949, 23.768], [2.851, 3.439, 20.134], [4.839, 9.91, 21.812], [10.089, 4.695, 23.776], [1.564, 5.002, 19.536], [3.084, 2.249, 23.825], [5.092, 5.31, 17.963], [5.672, 7.938, 16.928], [4.829, 4.659, 21.819], [4.833, 3.402, 23.4], [2.359, 7.047, 16.129], [6.584, 4.696, 23.77], [8.332, 4.126, 19.764], [6.596, 1.644, 18.258], [4.355, 3.795, 16.59], [10.295, 8.378, 20.146], [8.332, 7.186, 22.007], [10.086, 0.818, 22.292], [6.584, 2.256, 23.821], [1.334, 8.653, 23.396], [6.584, 0.82, 22.293], [3.086, 7.503, 23.827], [10.083, 9.947, 23.767], [8.335, 1.937, 22.005], [1.903, 4.792, 14.256], [1.339, 1.532, 18.193], [1.337, 3.402, 23.397], [1.334, 4.658, 21.816], [5.256, 0.098, 17.898], [4.327, 5.247, 15.106], [7.742, 8.925, 14.865], [7.442, 6.211, 16.03], [9.079, 7.763, 12.712], [3.627, 0.365, 15.267], [10.265, 8.412, 11.653], [2.873, 9.552, 16.201], [8.58, 4.984, 13.942], [8.613, 7.677, 18.508], [10.209, 3.543, 16.549], [3.75, 2.031, 15.772], [10.346, 2.582, 18.018], [0.318, 0.915, 12.828], [4.432, 2.607, 18.413], [8.057, 4.146, 16.071], [4.167, 7.766, 15.472], [7.434, 0.521, 13.606], [1.095, 5.306, 16.111], [8.171, 5.074, 18.089], [2.831, 2.113, 19.029], [2.692, 0.298, 13.78]]}, "structure_after_r2SCAN": {"cell_angstrom": [10.5, 10.5, 29.0], "elements": "O O Si O O O O O O Si Si O Si Si Si O O O Si O O O Si O O O Si Si O O Si O O O Si O Si O O Si O O O O O Si O Si O Si Si O O Si Si Si O O O O O Si O O O O Si Si O O O O Hf Hf O Hf O O Hf O Hf O O Hf Hf O Hf O Hf O O O O O O Hf O O O O O Hf O Hf O O Hf Hf O O Hf O O O O O O O O O Hf O O O O Hf O O Hf Hf Hf O O Hf O Hf Hf O O O O O Hf O O O O O O Ge Ge O O O O O Ge O O Lu Lu Lu Lu O Ge O", "tags": "1000010001111101010001000001111010010001110111011001110010010001001010101112121211112221212222111111221111212121222121221211221211112222222211221111111111111111111111", "positions_angstrom": [[5.204, 4.192, 10.109], [2.27, 1.735, 8.363], [4.449, 5.534, 6.165], [8.019, 7.15, 5.172], [8.524, 3.012, 6.397], [0.762, 4.624, 10.397], [5.318, 6.712, 5.424], [0.569, 9.319, 8.613], [6.514, 10.289, 7.663], [2.906, 0.742, 9.551], [3.658, 7.335, 11.544], [5.789, 8.957, 9.717], [0.205, 0.816, 11.128], [9.777, 7.234, 18.85], [6.81, 8.898, 8.48], [8.027, 2.523, 12.978], [5.598, 1.404, 5.8], [8.328, 8.958, 9.055], [6.651, 0.181, 6.065], [6.735, 7.722, 7.37], [9.37, 0.597, 7.816], [4.795, 9.81, 14.768], [8.494, 4.187, 7.51], [1.124, 5.967, 8.288], [9.398, 8.479, 6.863], [2.342, 7.92, 7.142], [1.857, 1.486, 6.775], [9.939, 3.702, 10.134], [6.997, 0.973, 15.153], [-0.051, 7.162, 10.314], [8.043, 4.045, 12.524], [7.057, 4.287, 8.21], [3.894, 4.429, 12.353], [2.818, 5.676, 6.071], [5.484, 4.293, 8.555], [4.339, 0.781, 10.328], [4.62, 2.615, 6.298], [8.17, 0.663, 5.628], [8.886, 5.684, 7.093], [5.143, 9.926, 10.89], [3.287, 6.877, 13.125], [5.038, 6.521, 11.27], [1.88, 10.378, 6.543], [3.975, 8.903, 11.51], [10.116, 2.169, 10.57], [1.13, 6.131, 9.904], [4.791, 5.529, 7.76], [3.182, 5.234, 13.562], [6.246, 10.381, 11.946], [1.972, 9.331, 7.776], [1.638, 6.504, 6.822], [8.775, 4.315, 11.088], [9.774, 10.017, 10.774], [5.202, 4.927, 11.524], [9.27, 1.555, 6.493], [6.573, 7.714, 5.751], [10.046, 6.948, 15.364], [0.367, 1.914, 6.216], [4.869, 4.063, 5.565], [1.042, 8.831, 12.431], [4.868, 2.918, 7.899], [9.285, 6.987, 6.211], [3.149, 9.836, 8.768], [6.529, 4.644, 12.357], [9.59, 3.572, 8.538], [6.321, 9.27, 5.278], [0.966, 10.12, 13.457], [9.541, 9.507, 8.119], [1.747, 0.683, 10.687], [3.066, 2.214, 5.978], [2.508, 6.721, 10.558], [0.346, 6.641, 5.82], [4.606, 9.643, 19.298], [8.117, 9.637, 19.37], [9.723, 0.546, 19.81], [2.833, 0.92, 21.962], [6.362, 0.566, 19.837], [8.083, 10.012, 21.484], [4.608, 4.503, 19.455], [6.332, 7.607, 23.497], [8.4, 7.061, 14.332], [2.824, 0.802, 19.754], [2.776, 8.891, 19.119], [6.48, 9.816, 16.016], [9.832, 6.168, 21.974], [2.829, 4.794, 23.447], [8.086, 3.503, 23.07], [7.622, 10.47, 17.639], [4.584, 8.755, 23.068], [2.984, 5.965, 19.843], [1.084, 7.284, 21.681], [4.581, 2.038, 21.677], [4.583, 7.286, 21.679], [2.831, 10.044, 23.43], [0.494, 6.652, 17.928], [6.528, 6.688, 17.814], [0.146, 9.419, 17.662], [6.194, 8.45, 19.234], [9.691, 5.928, 19.855], [6.047, 3.149, 16.454], [9.831, 7.606, 23.496], [2.833, 6.167, 21.974], [8.328, 2.456, 18.058], [1.031, 9.932, 19.333], [2.128, 4.266, 17.403], [0.18, 9.658, 14.767], [6.332, 6.17, 21.971], [0.848, 8.418, 16.171], [9.837, 2.353, 23.49], [10.239, 3.621, 19.179], [8.083, 8.758, 23.069], [6.315, 3.238, 19.463], [8.088, 4.762, 21.491], [1.087, 2.038, 21.672], [1.078, 10.009, 21.483], [6.357, 5.766, 19.792], [6.335, 10.05, 23.44], [2.605, 3.522, 19.867], [4.588, 10.01, 21.484], [9.838, 4.796, 23.448], [1.327, 5.078, 19.232], [2.833, 2.35, 23.497], [4.89, 5.316, 17.644], [5.503, 7.993, 16.678], [4.578, 4.76, 21.491], [4.582, 3.503, 23.072], [2.181, 6.912, 15.887], [6.333, 4.796, 23.442], [8.105, 4.199, 19.462], [6.348, 1.694, 18.049], [4.164, 3.755, 16.323], [10.02, 8.476, 19.875], [8.081, 7.287, 21.68], [9.835, 0.918, 21.964], [6.333, 2.356, 23.493], [1.083, 8.753, 23.068], [6.333, 0.921, 21.965], [2.835, 7.604, 23.5], [9.832, 10.048, 23.439], [8.084, 2.038, 21.677], [1.74, 4.723, 13.955], [1.098, 1.54, 17.953], [1.086, 3.502, 23.07], [1.083, 4.758, 21.489], [5.019, 0.176, 17.578], [4.158, 5.208, 14.886], [7.609, 8.869, 14.685], [7.168, 6.173, 15.692], [8.85, 7.842, 12.495], [3.384, 0.307, 15.124], [10.106, 8.403, 11.473], [2.637, 9.465, 16.038], [8.601, 4.961, 13.786], [8.38, 7.729, 18.189], [9.995, 3.48, 16.286], [3.491, 1.978, 15.607], [10.09, 2.56, 17.784], [0.037, 0.789, 12.765], [4.218, 2.673, 18.186], [7.851, 4.103, 15.808], [3.974, 7.731, 15.271], [7.729, 0.46, 13.284], [0.865, 5.209, 15.77], [7.948, 5.107, 17.77], [2.58, 2.221, 18.73], [2.424, 0.263, 13.662]]}, "run_times": ["melt and quench of 2 cells with the learned potential PET-MAD, 64 runs (166 atoms): 2,081 to 5,269 s each on 4 vCPUs (AMD EPYC, Intel Xeon).", "r²SCAN relaxation, 128 runs (166 atoms): 111 to 739 s each on 16 vCPUs (AMD EPYC, Intel Xeon).", "HSE06 single point, 4 runs (166 atoms): 415 to 2,049 s each on 16 vCPUs (AMD EPYC, Intel Xeon)."]}